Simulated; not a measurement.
{"formula": "Cs2NiP2", "space_group": "Cmcm", "property": "band gap", "method": {"name": "HSE06, without phonons or spin–orbit coupling, but for the values that name the coupling", "program": "dft", "known_error": "In our tests on eight compounds of Cr, Fe, Co or Ni without moments, HSE06's gap was always wider than the measured one, by 0.5 to 2.3 eV, about as much as it lay above plain r²SCAN's."}, "notes": ["HSE06's band edges were sought on its k-mesh, at points where the ground state's bands lie at or near their edges, and where its own levels pointed to a narrower gap. So a place that symmetry doesn't fix is usually taken from those bands, and is only rough.", "Coordinates of k are in the reciprocal axes of the conventional cell."], "structure": {"cell": {"a": 6.905, "b": 14.37, "c": 5.87}, "sites": [["Cs", "4c", 0, 0.2131, 0.25], ["Cs", "4c", 0, 0.5914, 0.25], ["Ni", "4a", 0, 0, 0], ["P", "8g", 0.1573, 0.9105, 0.25]], "relaxed_in": "r²SCAN+rVV10", "starting_structure": "a calculated one, made by putting other elements into a structure from the Materials Project or the Crystallography Open Database and relaxing it with the learned potential PET-OMat"}, "values": {"band_gap_eV": 1.59, "gap_type": "indirect", "valence_top_at": "zone-boundary point k = (0, 0, 0.5)", "conduction_bottom_at": "near k = (0.38, 1, 0.29)", "least_direct_gap_eV": 1.94, "least_direct_gap_at": "Γ", "band_gap_with_spin_orbit_eV": 1.59}, "ground_state": {"method": "r²SCAN+rVV10", "program": "dft", "energy_above_hull_meV_per_atom": 0, "band_gap_eV": 0.64, "magnetic_order": "none"}, "notes_on_the_results": {"notes": ["Spin–orbit coupling doesn't change the gap in r²SCAN on this structure, and so is taken not to change HSE06's."]}, "run_times": {"this_property": ["HSE06 single point with band energies (10 atoms, 48 k-points, bands at 5 k-points): 30 s on 16 vCPUs (Intel Xeon).", "r²SCAN single point, 2 runs (10 atoms): 7 s (36 k-points) and 18 s (128 k-points) on 4 vCPUs (Intel Xeon).", "r²SCAN single point with band energies (10 atoms, 96 k-points, bands at 97 k-points): 10 s on 16 vCPUs (Intel Xeon).", "r²SCAN single point with band energies (10 atoms, 96 k-points, bands at 14 k-points): 14 s on 4 vCPUs (Intel Xeon).", "r²SCAN+SOC single point with band energies (10 atoms, 48 k-points, with a search for the band edges over many further k-points): 17 s on 16 vCPUs (Intel Xeon).", "Together these used 18 vCPU-minutes.", "Of these, the runs added for a study of the band edges with spin–orbit coupling (methods run: r²SCAN, r²SCAN+SOC) used 9.8 vCPU-minutes.", "A calculation may also rest on runs that weren't added for it."]}}